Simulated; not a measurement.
{"formula": "NiCm6Si2S14", "space_group": "P3", "property": "band gap", "method": {"name": "HSE06, without phonons or spin–orbit coupling, but for the values that name the coupling", "program": "dft", "known_error": "We have no test on such magnets, and in our tests on four magnetic dioxides of actinides HSE06 missed the measured gap by 0.3 eV on average."}, "notes": ["Whether the gap is direct is judged in the zone of the magnetic cell, which is twice as large as the crystal's primitive cell and folds its bands.", "HSE06 can open a false gap in a magnetic chalcogenide, pnictide or intermetallic compound of V, Cr, Fe, Co or Ni that is really a metal, or make a real gap far too wide: in one of our tests three times the measured one.", "Excitations within a partly filled d shell can absorb light far below this gap.", "That is with the moments along c, and is only an estimate, since a magnet's band edges may be other states in the two methods.", "The remaining notes are on the crystal's structure and ground state.", "Nearly all the compounds of Cm from which the hull is built are copies of like elements' compounds, so a missing competing phase is likelier than usual.", "r²SCAN can choose the wrong magnetic order, or give one to a crystal that really has none."], "values": {"band_gap_eV": 2.91, "gap_type": "indirect", "least_direct_gap_eV": 2.95, "band_gap_with_spin_orbit_eV": 2.9}, "structure": {"cell": {"a": 10.019, "c": 5.701}, "sites": [["Ni", "1a", 0, 0, 0.0004], ["Cm", "3d", 0.1269, 0.3554, 0.727], ["Cm", "3d", 0.3563, 0.2306, 0.2276], ["Si", "1b", "1/3", "2/3", 0.138], ["Si", "1c", "2/3", "1/3", 0.6441], ["S", "1b", "1/3", "2/3", 0.5053], ["S", "1c", "2/3", "1/3", 0.0111], ["S", "3d", 0.0846, 0.242, 0.2336], ["S", "3d", 0.1092, 0.5853, 0.9947], ["S", "3d", 0.2408, 0.1537, 0.7636], ["S", "3d", 0.5222, 0.1094, 0.5002]], "relaxed_in": "r²SCAN", "starting_structure": "a guess, made by putting other elements into another crystal's structure, with its cell estimated from like compounds, by learned potentials and a fit to DFT's volumes"}, "ground_state": {"method": "r²SCAN", "program": "dft", "energy_above_hull_meV_per_atom": 0, "band_gap_eV": 1.78, "band_gap_with_spin_orbit_eV": 1.77, "magnetic_order": "antiferromagnetic"}, "notes_on_the_results": {"notes": ["The gap with spin–orbit coupling is HSE06's, less the 0.01 eV that the coupling takes from the gap in r²SCAN on this structure."]}, "run_times": {"this_property": ["HSE06 single point with band energies (46 atoms, 9 k-points, bands at 2 k-points, spin-polarised): 18 min on 32 vCPUs (Intel Xeon)."]}}